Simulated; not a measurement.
{"formula": "La6RuSn2", "space_group": "P-62m", "property": "relaxed structure and formation energy", "method": {"name": "r²SCAN", "program": "dft", "known_error": "On alloys and other crystals with few anions or none in our tests, it missed measured formation enthalpies by 0.05 eV per atom and volumes by 1.5% on average. Its competing phases and elements may have used any of our builds. Put on one zero, their energies agreed within 0.13 meV per atom in nine of ten, but about one magnetic run in fifty ended in another state."}, "notes": ["A learned potential took the relaxation's first steps, and DFT finished it. No distortion of lower symmetry was looked for, except any that an order of spins or orbitals brings, so the crystal may be unstable against one.", "The values with spin–orbit coupling rest on a further run, with no atom moved and the spins started along c. All the others leave it out.", "The hull is built from a list of measured and predicted phases of these elements, in the same method. Most of those were relaxed by a learned potential and then loosely by DFT, which in a few left the potential's cell as it was.", "In our tests the cohesive energies of 22 transition metals missed by 0.4 eV per atom on average, and a compound carries its elements' errors in proportion.", "The states at the Fermi level are averaged over about 0.1 eV.", "A label such as La1 counts that element's sites, in the structure's order.", "The formation energy is relative to double hcp La, hcp Ru and grey Sn.", "Our list of phases has no other structure of this formula, so none was compared.", "r²SCAN puts grey tin, the reference for Sn, about 0.1 eV per atom too far below white tin, the metal (against the real difference in Mehl et al., arXiv:2010.07168). So a metal's formation energy can be about 0.1 eV too high for each Sn atom, as our fit to measured intermetallics also finds, with a wide scatter. That changes its energy above the hull only where elemental Sn is a competing phase.", "r²SCAN can give a metal moments that are too large, or that the real one lacks, and can choose the wrong order."], "caution": "Some of these results are doubtful; see the notes after them.", "structure": {"cell": {"a": 8.46, "c": 4.559}, "sites": [["La", "3f", 0.4183, 0, 0], ["La", "3g", 0.774, 0, 0.5], ["Ru", "1a", 0, 0, 0], ["Sn", "2d", "1/3", "2/3", 0.5]], "relaxed_in": "r²SCAN", "before_relaxation": {"source": "a calculated one from the Alexandria database", "space_group": "P-62m", "cell": {"a": 8.528, "c": 4.451}, "sites": [["La", "3f", 0.4136, 0, 0], ["La", "3g", 0.7676, 0, 0.5], ["Ru", "1a", 0, 0, 0], ["Sn", "2d", "1/3", "2/3", 0.5]]}}, "values": {"formation_energy_eV_per_atom": -0.576, "energy_above_hull_meV_per_atom": 58, "cohesive_energy_eV_per_atom": 4.62, "band_gap_eV": 0.0, "states_at_fermi_level_per_eV_per_atom": 1.11, "unenhanced_sommerfeld_coefficient_mJ_per_K2_per_mol_of_atoms": 2.61, "density_g_per_cm3": 6.89, "volume_Å3_per_atom": 31.4, "magnetic_order": "ferromagnetic", "kind_of_order_is_decided_in_this_method": false, "net_moment_μB_per_formula_unit": 1.2, "formation_energy_with_spin_orbit_eV_per_atom": -0.578, "band_gap_with_spin_orbit_eV": 0.0, "dimensions_of_bonding": 3, "is_polar": false, "nearest_neighbours_Å": {"La–Ru": 2.98, "La–Sn": 3.37}, "neighbours": {"La1": "4 Sn at 3.41 Å, 1 Ru at 3.54 Å and 6 La (2 at 3.78 and 4 at 3.82 Å)", "La2": "2 Ru at 2.98 Å (100° apart), 8 La (2 at 3.31, 2 at 3.78 and 4 at 3.82 Å) and 2 Sn at 3.37 Å", "Ru": "9 La (6 at 2.98 and 3 at 3.54 Å)", "Sn": "9 La (3 at 3.37 and 6 at 3.41 Å) [tricapped trigonal prism]"}, "lowest_mixture_of_other_formulas": [{"formula": "La5RuSn2", "space_group": "Pbam", "share_of_atoms": 0.889, "formation_energy_eV_per_atom": -0.713, "structure_is_from": "Alexandria"}, {"formula": "La", "share_of_atoms": 0.111}], "energy_above_that_mixture_meV_per_atom": 58}, "notes_on_the_results": {"notes": ["Its moments are too faint for the states to be ranked, so the kind of order isn't decided.", "Its states at the Fermi level have no value with spin–orbit coupling, since the ground state and the further runs with it and without it don't all have the same net moment, which may or may not be the coupling's doing."]}, "run_times": {"relaxation_and_ground_state": ["The learned potential PET-MAD, first guess at the structure, which DFT may not use (9 atoms): 11 s on 4 vCPUs (Intel Xeon).", "r²SCAN single point, 8 runs (9 atoms): from 19 s (200 k-points, light settings) to 3.2 min (396 k-points, spin-polarised) on 4 vCPUs (AMD EPYC), summing to 7.5 min.", "r²SCAN single point, 3 runs (spin-polarised, light settings): from 18 s to 23 s (both of those: 9 atoms, 200 k-points) on 16 vCPUs (AMD EPYC), summing to 63 s.", "r²SCAN relaxation, 2 runs (9 atoms, 225 k-points, spin-polarised, 8 steps): 64 to 70 s each on 16 vCPUs (AMD EPYC).", "r²SCAN single point with band energies (9 atoms, 396 k-points, bands at 98 k-points, spin-polarised): 70 s on 16 vCPUs (AMD EPYC).", "r²SCAN single point with density of states, 2 runs (9 atoms, 112 k-points, 896-point k-mesh for the density of states, spin-polarised): 42 to 49 s each on 16 vCPUs (AMD EPYC).", "r²SCAN+SOC single point with density of states (9 atoms, 112 k-points, 896-point k-mesh for the density of states): 2.5 min on 16 vCPUs (AMD EPYC).", "Together these used 2.8 vCPU-hours."]}}